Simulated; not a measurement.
{"formula": "DyMoO4Cl", "space_group": "C2/m", "property": "surface energy and band edges", "of": {"face": "(1 1 0)", "termination": "Cl, with O at 0.59 Å beneath it as cut"}, "method": {"name": "r²SCAN on a slab, with HSE06 for the band edges that are marked so", "program": "our DFT code", "known_error": "In our tests on ten faces, ionisation energies were on average 0.4 eV off in HSE06 and 0.8 in r²SCAN, and up to 1.1 and 1.7 too low (MgO), and seven faces' affinities 0.3 and 0.4 eV off on average, and up to 0.9 and 1.2; the surface energy is untested."}, "notes": ["The band edges are the crystal's own, and leave out the face's states in the gap.", "The cut parts a slightly buckled plane of atoms, and a face that ends in the whole plane can have very different values.", "The cut breaks 4.8 Dy–Cl (2.75 Å) and 4.8 Dy–O (2.28 Å) bonds per nm², for the two new faces together.", "The band edges leave out the 4f levels of Dy, which may really lie in the gap and set the ionisation energy or the affinity.", "The slab is bare and stoichiometric. A learned potential (PET-OMat) chose its cut and starting positions, from which r²SCAN relaxed it, with its middle held. A reconstruction may have been missed.", "The remaining notes are on the crystal's structure and ground state.", "Dy is calculated as trivalent, with its 4f electrons held in the core, so their moment and levels are left out. Its PAW file is pslibrary's, regenerated with an added f projector that was set by agreement with VASP.", "The gap in r²SCAN is usually too narrow, but the 4f levels that are left out, above all Pr's and Tb's, can really lie inside a wide gap, and make the real one narrower still."], "caution": "Some of these results are doubtful; see the notes after them.", "structure": {"cell": {"a": 10.223, "b": 7.224, "c": 6.82, "beta": 107.25}, "sites": [["Dy", "4i", 0.2229, 0, 0.1105], ["Mo", "4i", 0.3625, 0, 0.7315], ["O", "4i", 0.2953, 0, 0.4654], ["O", "4i", 0.4584, 0, 0.2007], ["O", "8j", 0.1997, 0.3106, 0.1529], ["Cl", "4i", 0.0092, 0, 0.7636]], "relaxed_in": "r²SCAN", "starting_structure": "a calculated one from the Materials Project", "slab": {"atoms": 42, "thickness_A": 17.4, "surface_cell": {"a": 6.26, "b": 6.82, "gamma": 104.0}}}, "values": {"surface_energy_J_per_m2": 0.5, "ionisation_energy_eV": 8.64, "electron_affinity_eV": 5.68, "ionisation_energy_hse06_eV": 9.25, "electron_affinity_hse06_eV": 5.44, "gap_at_face_eV": 2.71, "filled_surface_states_above_valence_top_eV": 0.25, "tensile_surface_stress_averaged_over_directions_N_per_m": 0.2, "outer_atoms_move_out_from_slab_middle_A": {"Cl": 0.55}}, "ground_state": {"method": "r²SCAN", "program": "our DFT code", "energy_above_hull_meV_per_atom": 0, "magnetic_order_without_4f_moments": "none"}, "notes_on_the_results": {"notes": ["Relaxing moves Cl atoms by up to 1.7 Å, so the values are of a face that has rearranged, and may no longer end as it was cut."]}, "run_times": {"this_property": ["The learned potential PET-OMat, first guess at the structure, which DFT may not use (14 atoms): 9 s on 4 vCPUs (AMD EPYC).", "The learned potential PET-OMat, screening and relaxations of candidate slabs, 3 runs (at most 128 atoms): from 2.1 min (1 face) to 9.2 min (13 faces) on 16 vCPUs (AMD EPYC), summing to 14 min.", "Our DFT code, r²SCAN relaxation in a fixed cell, 8 runs (9 k-points, cell with vacuum): from 14 s (28 atoms, 6 steps) to 38 s (42 atoms, 9 steps) on 16 vCPUs, summing to 3.3 min.", "Our DFT code, r²SCAN single point, 8 runs: from 11 s (14 atoms, 4×4×4 k-mesh) to 35 s (42 atoms, 4 k-points, cell with vacuum) on 4 vCPUs (AMD EPYC), summing to 2.7 min.", "Our DFT code, r²SCAN single point, 7 runs (cell with vacuum): from 9 s (28 atoms, 12 k-points) to 21 s (70 atoms, 9 k-points) on 16 vCPUs (AMD EPYC), summing to 1.8 min.", "Our DFT code, r²SCAN single point with band energies, 4 runs (cell with vacuum): from 24 s (42 atoms, 16 k-points, bands at 13 k-points) to 46 s (70 atoms, 9 k-points, bands at 16 k-points) on 16 vCPUs, summing to 2.2 min.", "Our DFT code, r²SCAN single point with band energies, 2 runs (14 atoms, bands at 1 k-point): 8 s (48 k-points) and 10 s (30 k-points) on 4 vCPUs.", "Our DFT code, HSE06 single point with band energies (14 atoms, 48 k-points, bands at 5 k-points): 65 s on 16 vCPUs (AMD EPYC).", "Our DFT code, HSE06 single point, 4 runs (4 k-points, cell with vacuum): from 3.5 min (28 atoms) to 10 min (42 atoms) on 16 vCPUs, summing to 23 min.", "Together these used 12 vCPU-hours.", "These runs were for 4 cuts of its faces together."]}}